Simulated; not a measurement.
{"formula": "Ca2CrReO6", "space_group": "P2_1/c", "property": "magnetic ground state among collinear orders", "method": {"name": "r²SCAN+U (U = 1 eV on Cr)", "program": "dft", "known_error": "On oxides and halides with a U in our tests, it told rightly whether a magnet has a net moment or is an antiferromagnet in 158 of 184, missed measured ordered moments by 0.3 μB on average, and gave an order to 10 of 11 that really have none. Its competing phases and elements may have used one too. Put on one zero, their energies agreed within 0.13 meV per atom in nine of ten, but about one magnetic run in fifty ended in another state."}, "notes": ["The moments are spins alone, and a site's is that within a sphere whose radius is about 0.4 of its atom's shortest bond. That holds only a third to three quarters of a 4d or 5d ion's spin.", "A label such as O1 counts that element's sites, in the structure's order.", "The values with spin–orbit coupling rest on a further run, with no atom moved and the spins started along c. All the others leave it out.", "The ground state's two gaps alone don't show whether spin–orbit coupling has inverted the bands.", "The magnetic orders were compared without spin–orbit coupling, which is strong on Re, and can change which is lowest."], "caution": "Some of these results are doubtful; see the notes after them.", "values": {"magnetic_order": "ferrimagnetic", "kind_of_order_is_decided_in_this_method": true, "net_moment_μB_per_formula_unit": 1.0, "magnetisation_T": 0.1, "site_moments_μB": {"Cr": 2.29, "Re": -0.84, "O1": -0.03, "O2": -0.05}, "spin_polarisation_at_fermi_level_percent": -100, "whole_band_gap_of_the_insulating_spin_eV": 2.06, "with_spin_orbit": {"sizes_of_spin_moments_μB": {"Cr": 2.29, "Re": 0.82}, "net_spin_moment_μB_per_formula_unit": 1.06}, "without_it_on_the_same_k_points": {"sizes_of_spin_moments_μB": {"Cr": 2.29, "Re": 0.84}, "net_spin_moment_μB_per_formula_unit": 1.0}, "list_of_orders": [{"order": "the ground state's order (spins opposed in all of the Cr–Re pairs at 3.80 Å, all at 3.86 Å and none of the Cr–Cr pairs at 5.34 Å)", "energy_meV_per_magnetic_atom": -69}, {"order": "spins opposed in half of the Cr–Re pairs at 3.80 Å, all at 3.86 Å and none of the Cr–Cr pairs at 5.34 Å", "energy_meV_per_magnetic_atom": -58}, {"order": "spins opposed in half of the Cr–Re pairs at 3.80 Å, half at 3.86 Å and all of the Cr–Cr pairs at 5.34 Å", "energy_meV_per_magnetic_atom": -56}, {"order": "parallel spins", "energy_meV_per_magnetic_atom": 0}]}, "structure": {"cell": {"a": 5.36, "b": 5.507, "c": 9.306, "beta": 125.23}, "sites": [["Ca", "4e", 0.2388, 0.0477, 0.7502], ["Cr", "2a", 0, 0, 0], ["Re", "2d", 0.5, 0, 0.5], ["O", "4e", 0.1667, 0.204, 0.4592], ["O", "4e", 0.249, 0.7055, 0.4553], ["O", "4e", 0.3328, 0.0218, 0.2527]], "relaxed_in": "r²SCAN+U (U = 1 eV on Cr)", "starting_structure": "a calculated one from the Materials Cloud three-dimensional crystals database, as copied in the data set Massive Atomic Diversity"}, "ground_state": {"method": "r²SCAN+U", "program": "dft", "energy_above_hull_meV_per_atom": 1}, "notes_on_the_results": {"notes": ["By their coarse meshes of k-points, the list's energies can be several meV off.", "The polarisation is averaged over about 0.1 eV, and is negative since it favours the minority spin.", "Spins are opposed in all of the Cr–Re pairs at 3.80 Å and in all at 3.84 Å. The pairs that O bridges at over 140° are Cr–O–Re at 3.80 Å (154°) and 3.84 Å (152 to 153°), all opposed.", "This is the lowest state found from 20 collinear starts. The list's distances and energies, per Cr or Re atom, are from rougher runs with fewer k-points, on the structure relaxed from parallel spins. With the two compared states relaxed and with the full k-points, this state lies 89 meV per Cr or Re atom below parallel spins. The list leaves out further states, from −53 up.", "The electrons with a U may settle in several states, and this is the lowest that a search found in this cell.", "It is a half-metal, with its gap in the majority spin.", "The crystal comes out as a metal with its U, which suits insulators: a U favours moments, and an order of charges or orbitals that would open a gap can be missed."]}}